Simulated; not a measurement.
{"formula": "MnPt5Si", "space_group": "P4/mmm", "property": "magnetic ground state among collinear orders", "method": {"name": "r²SCAN", "program": "dft", "known_error": "On metals of V to Ni other than oxides and halides in our tests, it told rightly whether a magnet has a net moment or is an antiferromagnet in 82 of 96, made strong magnets' net moments 14% too large on average, and gave moments to 13 of 22 that have no magnetic order. Its competing phases and elements may have used one too. Put on one zero, their energies agreed within 0.13 meV per atom in nine of ten, but about one magnetic run in fifty ended in another state."}, "notes": ["The moments are spins alone, and a site's is that within a sphere whose radius is about 0.4 of its atom's shortest bond.", "A label such as Pt1 counts that element's sites, in the structure's order.", "The values with spin–orbit coupling rest on a further run, with no atom moved and the spins started along c. All the others leave it out.", "The polarisation is averaged over about 0.1 eV.", "Moments that are too large can reverse the polarisation's sign, as they do in iron.", "In our tests r²SCAN made most magnetic metals' net moments too large, a few by over half. A weak moment can be several times too large, and even a large one may not be real."], "caution": "Some of these results are doubtful; see the notes after them.", "values": {"magnetic_order": "ferromagnetic", "kind_of_order_is_decided_in_this_method": true, "net_moment_μB_per_formula_unit": 4.36, "magnetisation_T": 0.48, "site_moments_μB": {"Mn": 4.1, "Pt1": 0.14, "Pt2": 0.06, "Si": -0.04}, "spin_polarisation_at_fermi_level_percent": 18, "with_spin_orbit": {"sizes_of_spin_moments_μB": {"Mn": 4.09}, "net_spin_moment_μB_per_formula_unit": 4.28}, "without_it_on_the_same_k_points": {"sizes_of_spin_moments_μB": {"Mn": 4.09}, "net_spin_moment_μB_per_formula_unit": 4.28}, "list_of_orders": [{"order": "parallel spins", "energy_meV_per_magnetic_atom": 0}, {"order": "spins opposed in none of the Mn–Mn pairs at 3.91 Å and half at 6.99 Å", "energy_meV_per_magnetic_atom": 16.3}, {"order": "spins opposed in none of the Mn–Mn pairs at 3.91 Å and all at 6.99 Å", "energy_meV_per_magnetic_atom": 35}, {"order": "spins opposed in half of the Mn–Mn pairs at 3.91 Å and all at 6.99 Å", "energy_meV_per_magnetic_atom": 62}, {"order": "spins opposed in all of the Mn–Mn pairs at 3.91 Å and none at 6.99 Å", "energy_meV_per_magnetic_atom": 111}]}, "structure": {"cell": {"a": 3.907, "c": 6.986}, "sites": [["Mn", "1a", 0, 0, 0], ["Pt", "1c", 0.5, 0.5, 0], ["Pt", "4i", 0, 0.5, 0.2891], ["Si", "1d", 0.5, 0.5, 0.5]], "relaxed_in": "r²SCAN", "starting_structure": "a calculated one from the Alexandria database"}, "ground_state": {"method": "r²SCAN", "program": "dft", "energy_above_hull_meV_per_atom": 6}, "notes_on_the_results": {"notes": ["By their coarse meshes of k-points, the list's energies can be several meV off.", "This is the lowest state found from seven collinear starts. The list's distances and energies, per Mn, are from rougher runs with fewer k-points, on the structure relaxed from parallel spins. With the two compared states relaxed and with the full k-points, the best other state of short period (spins opposed in none of the pairs at 3.91 Å and all at 6.99 Å) lies 40 meV per Mn higher. An order that turns over less often, as with two layers up and two down, or unevenly, as with one spin in four, lies closer to parallel spins, at +21 meV per Mn with the full k-points, but isn't counted as the best other state. The list leaves out further states, from +69 up."]}}